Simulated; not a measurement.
{"formula": "Y8GaAl2", "space_group": "C2/m", "property": "plasma frequency and Fermi velocity", "method": {"name": "r²SCAN", "program": "The DFT code and BoltzTraP2 26.3.1", "known_error": "In our tests on 28 metals, its plasma frequencies missed the measured ones by 13% in the median and were mostly too high, most of all in the magnets Fe and FeSn, at 1.7 and 2.6 times the measured."}, "notes": ["BoltzTraP2 interpolated the bands from 494 irreducible k-points. The sums over the Fermi surface are at 300 K, without spin–orbit coupling. The plasma frequency is Drude's, unscreened. All electrons are taken to have one mean free path λ, which isn't calculated. Correlations that make electrons heavier are left out.", "These are the figures of the magnetic order that is given, and can change much with that order."], "caution": "The crystal's structure or ground state is in some doubt; see the notes after the results.", "values": {"plasma_frequency_eV": 1.53, "rms_fermi_velocity_1e5_m_per_s": 1.78, "resistivity_times_mean_free_path_1e-16_ohm_m2": 41.2, "lowest_plasma_frequency_eV": 1.45, "highest_plasma_frequency_eV": 1.66, "resistivity_times_mean_free_path_along_best_axis_1e-16_ohm_m2": 35.8, "resistivity_times_mean_free_path_along_worst_axis_1e-16_ohm_m2": 46.5, "spin_polarisation_of_current_percent": 11}, "structure": {"cell": {"a": 18.767, "b": 5.066, "c": 6.725, "beta": 104.58}, "sites": [["Y", "4i", 0.0918, 0, 0.4598], ["Y", "4i", 0.1564, 0, 0.9768], ["Y", "4i", 0.2896, 0, 0.6912], ["Y", "4i", 0.4773, 0, 0.2228], ["Ga", "2a", 0, 0, 0], ["Al", "4i", 0.316, 0, 0.2548]], "relaxed_in": "r²SCAN", "starting_structure": "a calculated one from the Alexandria database"}, "ground_state": {"method": "r²SCAN", "program": "dft", "energy_above_hull_meV_per_atom": 64, "magnetic_order": "ferromagnetic"}, "notes_on_the_results": {"notes": ["The plasma frequency is 1.66 eV at 4° from the normal to the bc plane, 1.47 along b and 1.45 at 4° from c, with a root mean square of 1.53.", "The resistivity times λ is 35.8 × 10⁻¹⁶ Ω m² at 7° from the normal to the bc plane, 42.7 at 7° from c and 46.5 along b, with a harmonic mean of 41.2.", "The mean plasma frequency is 1.14 eV for the majority spin and 1.02 eV for the minority spin, which add in squares. In these sums the two spins have 0.31 and 0.48 states per eV and atom, with root-mean-square velocities of 2.11 and 1.53 × 10⁵ m/s. With one relaxation time, the current's spin polarisation is 11%, in favour of the majority spin.", "The remaining notes are on the crystal's structure and ground state.", "DFT often gives a metal weak moments that the real one lacks, so this one's may not be real."]}, "run_times": {"this_property": ["r²SCAN single point with band energies, 5 runs (11 atoms, 336 k-points, spin-polarised): from 58 s (bands at 69 k-points) to 80 s (bands at 494 k-points) on 16 vCPUs (AMD EPYC), summing to 5.6 min.", "BoltzTraP2, band interpolation and Boltzmann transport, 3 runs (11 atoms, 15 bands): from 5 s (69 irreducible k-points) to 7 s (494 irreducible k-points) on 4 vCPUs (AMD EPYC), summing to 18 s.", "Together these used 91 vCPU-minutes."]}}